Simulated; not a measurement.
{"formula": "C4H6Cl4Cu4N4", "space_group": "P2_1/c", "property": "refractive index and optical absorption", "method": {"name": "r²SCAN+rVV10 by independent particles, moved to HSE06's gap, without excitons, local fields, phonons or spin–orbit coupling", "program": "dft", "known_error": "In our tests on 54 crystals with direct gaps over 1.2 eV, it missed the refractive index measured below the gap by 3% on average, while Abbe numbers were about a quarter too high, and absorption near the edge was often only half the measured."}, "notes": ["The onsets share the error of HSE06's gap. In our tests on 80 compounds of Cu or Ag, HSE06 missed the measured gap by 0.35 eV on average, and was usually too narrow.", "Coordinates of k are in the reciprocal axes of the conventional cell.", "The remaining notes are on the crystal's structure and ground state.", "r²SCAN binds monovalent Cu in halides too weakly against divalent Cu and the metal, by 0.3 to 0.5 eV for each Cu atom in our tests against measurement. So it makes the real CuCl, CuBr and CuI unstable, and halides with less Cu too stable.", "r²SCAN+rVV10 puts Cu's and Ag's filled d levels too high, so such a compound's gap is typically 0.6 to 1.1 eV too narrow, and can close."], "caution": "Some of these results are doubtful; see the notes after them.", "structure": {"cell": {"a": 6.801, "b": 6.106, "c": 13.474, "beta": 97.95}, "sites": [["Cu", "4e", 0.1032, 0.0949, 0.3389], ["Cu", "4e", 0.1721, 0.1468, 0.0493], ["C", "4e", 0.3987, 0.7083, 0.3417], ["C", "4e", 0.4566, 0.6339, 0.9241], ["N", "4e", 0.3384, 0.0389, 0.4308], ["N", "4e", 0.3815, 0.1763, 0.5103], ["H", "4e", 0.2579, 0.632, 0.3527], ["H", "4e", 0.375, 0.7101, 0.7689], ["H", "4e", 0.511, 0.5811, 0.3412], ["Cl", "4e", 0.1176, 0.1946, 0.7024], ["Cl", "4e", 0.1259, 0.7168, 0.5681]], "relaxed_in": "r²SCAN+rVV10", "starting_structure": "a measured one from the Crystallography Open Database"}, "values": {"refractive_index_at_long_wavelengths": 2.47, "electronic_permittivity": 6.12, "refractive_index_at_589_nm": 1.58, "refractive_index_at_589_nm_by_polarisation": {"at 26° from c": 1.71, "at 18° from a": 1.42, "along b": 1.66}, "birefringence_at_long_wavelengths": 0.392, "birefringence_at_589_nm": 0.291, "abbe_number": null, "onset_of_direct_absorption_at_1_per_μm_eV": 1.34, "onset_above_band_gap_eV": 0.09, "onset_of_direct_absorption_at_10_per_μm_eV": 1.41, "direct_absorption_at_589_nm_per_μm": 29, "efficiency_of_an_ideal_solar_cell_0.5_μm_thick_by_direct_absorption_percent": 30.6}, "ground_state": {"method": "r²SCAN+rVV10", "program": "dft", "energy_above_hull_meV_per_atom": 222, "magnetic_order": "none"}, "notes_on_the_results": {"notes": ["Every transition is moved up by 0.79 eV, which makes the least direct gap 1.32 eV, as in HSE06. The band gap in HSE06 is 1.25 eV, and without phonons nothing is absorbed between the two.", "The transition across r²SCAN+rVV10's least direct gap, at a point near k = (0, 0.17, 0), is forbidden or nearly so: its Kane energy 2|p|²/m is under 0.01 eV. No transition at that point up to 3.0 eV higher has a mean Kane energy of 1 eV. But absorption is strong just above that gap, so the transition across the least direct gap doesn't describe the edge.", "The polarisations' onsets lie close together: their spread, from where one reaches 1 per μm to where all do, is 0.07 eV.", "Up to 8 eV, the mean ε₂, smoothed by 0.1 eV, has peaks of 9.7 at 1.6 eV, 0.87 at 3.3 eV and 3.1 at 6.8 eV.", "Light of 589 nm lies above the direct gap, so the index there is the real part of a complex one, which we haven't tested and which can change fast with the wavelength. The mean index doesn't rise from 656 nm to 486, where it is 1.86 and 1.37, so it has no Abbe number.", "Sunlight (AM1.5G) offers 37.8 mA/cm² above the band gap of 1.25 eV, of which a film 500 nm thick on a mirror, with no reflection at its front, absorbs 35.1 by direct transitions. With only the radiative loss of a perfect absorber with that gap, a film's efficiency would be 30.6%. That is as uncertain as the absorption near the edge.", "The shift exceeds the gap that it corrects, so the strength of the absorption near the edge is uncertain. Local fields, which are strong in a molecule or a molecular ion, would lower the index most along its bonds, and can halve the birefringence."]}, "run_times": {"this_property": ["HSE06 single point with band energies (44 atoms, 32 k-points, bands at 6 k-points): 63 s on 32 vCPUs (AMD EPYC).", "r²SCAN+rVV10 single point with independent-particle optics (44 atoms, 60 k-points, 30-point k-mesh for the optics, 269 bands, k·p interpolation between the k-points): 35 s on 16 vCPUs (AMD EPYC).", "r²SCAN+rVV10 single point with independent-particle optics (44 atoms, 60 k-points, 1 k-point for the optics, 55 empty bands): 36 s on 16 vCPUs (AMD EPYC).", "Together these used 53 vCPU-minutes."]}}